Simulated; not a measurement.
{"formula": "Mn2RuSe4", "space_group": "C2/m", "property": "plasma frequency and Fermi velocity", "method": {"name": "r²SCAN", "program": "The DFT code and BoltzTraP2 26.3.1", "known_error": "In our tests on 28 metals, its plasma frequencies missed the measured ones by 13% in the median and were mostly too high, most of all in the magnets Fe and FeSn, at 1.7 and 2.6 times the measured."}, "notes": ["BoltzTraP2 interpolated the bands from 1130 irreducible k-points. The sums over the Fermi surface are at 300 K, without spin–orbit coupling. The plasma frequency is Drude's, unscreened. All electrons are taken to have one mean free path λ, which isn't calculated. Correlations that make electrons heavier are left out.", "These are the figures of the magnetic order that is given, and can change much with that order.", "The remaining notes are on the crystal's structure and ground state.", "Without a U, r²SCAN can turn an insulating sulfide or selenide with moments into a metal, as r²SCAN did GaV₄S₈ in our tests, though most such metals had no gap in HSE06 either.", "r²SCAN can give a metal moments that are too large, or that the real one lacks, and can choose the wrong order."], "structure": {"cell": {"a": 12.55, "b": 3.803, "c": 6.444, "beta": 118.27}, "sites": [["Mn", "4i", 0.2653, 0, 0.2909], ["Ru", "2a", 0, 0, 0], ["Se", "4i", 0.109, 0, 0.4404], ["Se", "4i", 0.3715, 0, 0.0236]], "relaxed_in": "r²SCAN", "starting_structure": "a calculated one from the Alexandria database"}, "values": {"plasma_frequency_eV": 2.16, "rms_fermi_velocity_1e5_m_per_s": 3.25, "resistivity_times_mean_free_path_1e-16_ohm_m2": 38.1, "lowest_plasma_frequency_eV": 1.78, "highest_plasma_frequency_eV": 2.49, "resistivity_times_mean_free_path_along_best_axis_1e-16_ohm_m2": 30.9, "resistivity_times_mean_free_path_along_worst_axis_1e-16_ohm_m2": 51.5, "spin_polarisation_of_current_percent": 98}, "ground_state": {"method": "r²SCAN", "program": "dft", "energy_above_hull_meV_per_atom": 135, "magnetic_order": "ferromagnetic"}, "notes_on_the_results": {"notes": ["The plasma frequency is 2.49 eV at 23° from [101], 2.15 along b and 1.78 at 16° from [10−1], with a root mean square of 2.16.", "The resistivity times λ is 30.9 × 10⁻¹⁶ Ω m² at 18° from [101], 37.2 along b and 51.5 at 20° from c, with a harmonic mean of 38.1.", "The mean plasma frequency is 2.15 eV for the majority spin and 0.21 eV for the minority spin, which add in squares. In these sums the two spins have 0.31 and 0.02 states per eV and atom, with root-mean-square velocities of 3.31 and 1.45 × 10⁵ m/s. With one relaxation time, the current's spin polarisation is 98%, in favour of the majority spin."]}, "run_times": {"this_property": ["r²SCAN single point with band energies, 6 runs (7 atoms, 784 k-points, spin-polarised): from 25 s (bands at 153 k-points) to 34 s (bands at 320 k-points) on 16 vCPUs (AMD EPYC), summing to 3.0 min.", "BoltzTraP2, band interpolation and Boltzmann transport, 3 runs (7 atoms): from 3 s (6 bands, 153 irreducible k-points) to 8 s (7 bands, 1,130 irreducible k-points) on 4 vCPUs (Intel Xeon), summing to 14 s.", "Together these used 49 vCPU-minutes."]}}